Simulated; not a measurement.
{"series": "on Si(100)-(2×1), with one H on each dimer atom: a precursor of Ti binds at Si–H and loses OMe as MeOH", "what_changes": "the rest of the precursor", "about": "These values are gathered from the members' own records, and the series may have further members that aren't given here. A pair of members is compared in the methods that have both. The methods disagree on it if two put it in opposite orders, each by more than any stated margin, and it's otherwise too close to tell if one is within that margin. Signs are counted likewise. A percentage is null where the mean size is within the margin. Agreement between methods doesn't show that they're right.", "quantities": [{"quantity": "the barrier from the lowest earlier minimum on the surface to the saddle, in eV", "methods_and_checks": ["Plane-wave PAW DFT on slabs in VASP 6.6.1, with no zero-point terms. A learned potential proposed the structures, r²SCAN+rVV10 converged them, and any other method is a single point on those. This sort of step hasn't been checked against measurements. Where 17 of our saddles' energies from the gas were set against experiments, mostly for small molecules on silicon and metals, r²SCAN+rVV10 was off by 0.38 eV on average (70% of their mean size), and too low in 16. On the same structures the error was 0.30 eV (55%) in rev-vdW-DF2, 0.28 eV (51%) in RPBE. These checks, and any counts of repeated searches, are from calculations in our DFT code, another code. On our DFT code's structures for 81 cases, VASP's barriers and energies differed from that code's by a mean 0.016 eV in r²SCAN+rVV10 (1.4% of their mean size), by 0.009 eV or less in HSE06-D3(BJ) and RPBE (under 1%), and by 0.031 eV in rev-vdW-DF2 (3%). In the 38 quickest of 64 cases that were repeated whole, r²SCAN+rVV10's values differed by a median 0.013 eV (1%). But three of those searches ended with another path or site, and had values up to fourfold, or 1.5 eV, apart. RPBE has no dispersion term, so can put a state that dispersion binds, as it does a large adsorbed molecule, far too high. The methods' agreement is therefore also counted without it. A value “on a cluster” is a hybrid's on the slab, corrected to the named method on a cluster that is cut from it, and so isn't independent of that hybrid's."], "members": [{"member": "Ti(C₅Me₅)(OMe)₃", "note": "Its own record lists a doubt. Its saddle is very loose, or another motion's.", "r²SCAN+rVV10": 1.22, "HSE06-D3(BJ)": 1.07, "rev-vdW-DF2": 1.15, "RPBE": 1.32, "ωB97M-V on a cluster": 1.3}, {"member": "Ti(OMe)₄ monomer", "r²SCAN+rVV10": 1.21, "HSE06-D3(BJ)": 1.12, "rev-vdW-DF2": 1.15, "RPBE": 1.25, "ωB97M-V on a cluster": 1.35}], "agreement": {"margin": 0.03, "all methods but RPBE and ωB97M-V on a cluster": {"on_each_member's_sign": {"agree": 2, "disagree": 0}, "on_each_pair's_order": {"agree": 0, "disagree": 0, "too_close_to_tell": 1}}, "all methods": {"on_each_member's_sign": {"agree": 2, "disagree": 0}, "on_each_pair's_order": {"agree": 0, "disagree": 1}}, "HSE06-D3(BJ) against r²SCAN+rVV10": {"on_each_member's_sign": {"agree": 2, "disagree": 0}, "on_each_pair's_order": {"agree": 0, "disagree": 0, "too_close_to_tell": 1}, "mean_difference": -0.12, "mean_absolute_difference_as_percent_of_the_mean_size": 9.9, "mean_absolute_difference_in_changes_between_members_as_percent_of_their_mean_size": null}, "rev-vdW-DF2 against r²SCAN+rVV10": {"on_each_member's_sign": {"agree": 2, "disagree": 0}, "on_each_pair's_order": {"agree": 0, "disagree": 0, "too_close_to_tell": 1}, "mean_difference": -0.065, "mean_absolute_difference_as_percent_of_the_mean_size": 5.3, "mean_absolute_difference_in_changes_between_members_as_percent_of_their_mean_size": null}, "RPBE against r²SCAN+rVV10": {"on_each_member's_sign": {"agree": 2, "disagree": 0}, "on_each_pair's_order": {"agree": 0, "disagree": 0, "too_close_to_tell": 1}, "mean_difference": 0.07, "mean_absolute_difference_as_percent_of_the_mean_size": 5.8, "mean_absolute_difference_in_changes_between_members_as_percent_of_their_mean_size": null}, "ωB97M-V on a cluster against r²SCAN+rVV10": {"on_each_member's_sign": {"agree": 2, "disagree": 0}, "on_each_pair's_order": {"agree": 0, "disagree": 0, "too_close_to_tell": 1}, "mean_difference": 0.11, "mean_absolute_difference_as_percent_of_the_mean_size": 9.1, "mean_absolute_difference_in_changes_between_members_as_percent_of_their_mean_size": null}}}, {"quantity": "the largest rise on the whole way from the reactants to the products, any desorption included, in eV", "methods_and_checks": ["Plane-wave PAW DFT on slabs in VASP 6.6.1, with no zero-point terms. A learned potential proposed the structures, r²SCAN+rVV10 converged them, and any other method is a single point on those. This sort of step hasn't been checked against measurements. Where 17 of our saddles' energies from the gas were set against experiments, mostly for small molecules on silicon and metals, r²SCAN+rVV10 was off by 0.38 eV on average (70% of their mean size), and too low in 16. On the same structures the error was 0.30 eV (55%) in rev-vdW-DF2, 0.28 eV (51%) in RPBE. These checks, and any counts of repeated searches, are from calculations in our DFT code, another code. On our DFT code's structures for 81 cases, VASP's barriers and energies differed from that code's by a mean 0.016 eV in r²SCAN+rVV10 (1.4% of their mean size), by 0.009 eV or less in HSE06-D3(BJ) and RPBE (under 1%), and by 0.031 eV in rev-vdW-DF2 (3%). In the 38 quickest of 64 cases that were repeated whole, r²SCAN+rVV10's values differed by a median 0.013 eV (1%). But three of those searches ended with another path or site, and had values up to fourfold, or 1.5 eV, apart. RPBE has no dispersion term, so can put a state that dispersion binds, as it does a large adsorbed molecule, far too high. The methods' agreement is therefore also counted without it. A value “on a cluster” is a hybrid's on the slab, corrected to the named method on a cluster that is cut from it, and so isn't independent of that hybrid's."], "members": [{"member": "Ti(C₅Me₅)(OMe)₃", "note": "Its own record lists a doubt.", "r²SCAN+rVV10": 1.39, "HSE06-D3(BJ)": 1.1, "rev-vdW-DF2": 1.26, "RPBE": 2.29, "ωB97M-V on a cluster": 1.31}, {"member": "Ti(OMe)₄ monomer", "r²SCAN+rVV10": 1.21, "HSE06-D3(BJ)": 1.12, "rev-vdW-DF2": 1.15, "RPBE": 1.75, "ωB97M-V on a cluster": 1.35}], "agreement": {"margin": 0.03, "all methods but RPBE and ωB97M-V on a cluster": {"on_each_member's_sign": {"agree": 2, "disagree": 0}, "on_each_pair's_order": {"agree": 0, "disagree": 0, "too_close_to_tell": 1}}, "all methods": {"on_each_member's_sign": {"agree": 2, "disagree": 0}, "on_each_pair's_order": {"agree": 0, "disagree": 1}}, "HSE06-D3(BJ) against r²SCAN+rVV10": {"on_each_member's_sign": {"agree": 2, "disagree": 0}, "on_each_pair's_order": {"agree": 0, "disagree": 0, "too_close_to_tell": 1}, "mean_difference": -0.19, "mean_absolute_difference_as_percent_of_the_mean_size": 14.6, "mean_absolute_difference_in_changes_between_members_as_percent_of_their_mean_size": 111.1}, "rev-vdW-DF2 against r²SCAN+rVV10": {"on_each_member's_sign": {"agree": 2, "disagree": 0}, "on_each_pair's_order": {"agree": 1, "disagree": 0}, "mean_difference": -0.095, "mean_absolute_difference_as_percent_of_the_mean_size": 7.3, "mean_absolute_difference_in_changes_between_members_as_percent_of_their_mean_size": 38.9}, "RPBE against r²SCAN+rVV10": {"on_each_member's_sign": {"agree": 2, "disagree": 0}, "on_each_pair's_order": {"agree": 1, "disagree": 0}, "mean_difference": 0.72, "mean_absolute_difference_as_percent_of_the_mean_size": 55.4, "mean_absolute_difference_in_changes_between_members_as_percent_of_their_mean_size": 200.0}, "ωB97M-V on a cluster against r²SCAN+rVV10": {"on_each_member's_sign": {"agree": 2, "disagree": 0}, "on_each_pair's_order": {"agree": 0, "disagree": 1}, "mean_difference": 0.03, "mean_absolute_difference_as_percent_of_the_mean_size": 8.5, "mean_absolute_difference_in_changes_between_members_as_percent_of_their_mean_size": 122.2}}}, {"quantity": "the saddle's energy from the gas, in eV", "methods_and_checks": ["Plane-wave PAW DFT on slabs in VASP 6.6.1, with no zero-point terms. A learned potential proposed the structures, r²SCAN+rVV10 converged them, and any other method is a single point on those. This sort of step hasn't been checked against measurements. Where 17 of our saddles' energies from the gas were set against experiments, mostly for small molecules on silicon and metals, r²SCAN+rVV10 was off by 0.38 eV on average (70% of their mean size), and too low in 16. On the same structures the error was 0.30 eV (55%) in rev-vdW-DF2, 0.28 eV (51%) in RPBE. These checks, and any counts of repeated searches, are from calculations in our DFT code, another code. On our DFT code's structures for 81 cases, VASP's barriers and energies differed from that code's by a mean 0.016 eV in r²SCAN+rVV10 (1.4% of their mean size), by 0.009 eV or less in HSE06-D3(BJ) and RPBE (under 1%), and by 0.031 eV in rev-vdW-DF2 (3%). In the 38 quickest of 64 cases that were repeated whole, r²SCAN+rVV10's values differed by a median 0.013 eV (1%). But three of those searches ended with another path or site, and had values up to fourfold, or 1.5 eV, apart. RPBE has no dispersion term, so can put a state that dispersion binds, as it does a large adsorbed molecule, far too high. The methods' agreement is therefore also counted without it. A value “on a cluster” is a hybrid's on the slab, corrected to the named method on a cluster that is cut from it, and so isn't independent of that hybrid's."], "members": [{"member": "Ti(C₅Me₅)(OMe)₃", "note": "Its own record lists a doubt. Its saddle is very loose, or another motion's.", "r²SCAN+rVV10": 0.49, "HSE06-D3(BJ)": 0.21, "rev-vdW-DF2": 0.44, "RPBE": 2.01, "ωB97M-V on a cluster": 0.43}, {"member": "Ti(OMe)₄ monomer", "r²SCAN+rVV10": 0.66, "HSE06-D3(BJ)": 0.49, "rev-vdW-DF2": 0.63, "RPBE": 1.75, "ωB97M-V on a cluster": 0.74}], "agreement": {"margin": 0.03, "all methods but RPBE and ωB97M-V on a cluster": {"on_each_member's_sign": {"agree": 2, "disagree": 0}, "on_each_pair's_order": {"agree": 1, "disagree": 0}}, "all methods": {"on_each_member's_sign": {"agree": 2, "disagree": 0}, "on_each_pair's_order": {"agree": 0, "disagree": 1}}, "HSE06-D3(BJ) against r²SCAN+rVV10": {"on_each_member's_sign": {"agree": 2, "disagree": 0}, "on_each_pair's_order": {"agree": 1, "disagree": 0}, "mean_difference": -0.225, "mean_absolute_difference_as_percent_of_the_mean_size": 39.1, "mean_absolute_difference_in_changes_between_members_as_percent_of_their_mean_size": 64.7}, "rev-vdW-DF2 against r²SCAN+rVV10": {"on_each_member's_sign": {"agree": 2, "disagree": 0}, "on_each_pair's_order": {"agree": 1, "disagree": 0}, "mean_difference": -0.04, "mean_absolute_difference_as_percent_of_the_mean_size": 7.0, "mean_absolute_difference_in_changes_between_members_as_percent_of_their_mean_size": 11.8}, "RPBE against r²SCAN+rVV10": {"on_each_member's_sign": {"agree": 2, "disagree": 0}, "on_each_pair's_order": {"agree": 0, "disagree": 1}, "mean_difference": 1.3, "mean_absolute_difference_as_percent_of_the_mean_size": 227.0, "mean_absolute_difference_in_changes_between_members_as_percent_of_their_mean_size": 252.9}, "ωB97M-V on a cluster against r²SCAN+rVV10": {"on_each_member's_sign": {"agree": 2, "disagree": 0}, "on_each_pair's_order": {"agree": 1, "disagree": 0}, "mean_difference": 0.01, "mean_absolute_difference_as_percent_of_the_mean_size": 12.2, "mean_absolute_difference_in_changes_between_members_as_percent_of_their_mean_size": 82.4}}}, {"quantity": "the adsorption energy, in eV", "methods_and_checks": ["Plane-wave PAW DFT on slabs in VASP 6.6.1, with no zero-point terms. A learned potential proposed the structures, r²SCAN+rVV10 converged them, and any other method is a single point on those. This sort of step hasn't been checked against measurements. Where 17 of our saddles' energies from the gas were set against experiments, mostly for small molecules on silicon and metals, r²SCAN+rVV10 was off by 0.38 eV on average (70% of their mean size), and too low in 16. On the same structures the error was 0.30 eV (55%) in rev-vdW-DF2, 0.28 eV (51%) in RPBE. These checks, and any counts of repeated searches, are from calculations in our DFT code, another code. On our DFT code's structures for 81 cases, VASP's barriers and energies differed from that code's by a mean 0.016 eV in r²SCAN+rVV10 (1.4% of their mean size), by 0.009 eV or less in HSE06-D3(BJ) and RPBE (under 1%), and by 0.031 eV in rev-vdW-DF2 (3%). In the 38 quickest of 64 cases that were repeated whole, r²SCAN+rVV10's values differed by a median 0.013 eV (1%). But three of those searches ended with another path or site, and had values up to fourfold, or 1.5 eV, apart. RPBE has no dispersion term, so can put a state that dispersion binds, as it does a large adsorbed molecule, far too high. The methods' agreement is therefore also counted without it. A value “on a cluster” is a hybrid's on the slab, corrected to the named method on a cluster that is cut from it, and so isn't independent of that hybrid's."], "members": [{"member": "Ti(C₅Me₅)(OMe)₃", "note": "Its own record lists a doubt.", "r²SCAN+rVV10": -0.73, "HSE06-D3(BJ)": -0.86, "rev-vdW-DF2": -0.71, "RPBE": 0.69, "ωB97M-V on a cluster": -0.86}, {"member": "Ti(OMe)₄ monomer", "r²SCAN+rVV10": -0.55, "HSE06-D3(BJ)": -0.63, "rev-vdW-DF2": -0.51, "RPBE": 0.5, "ωB97M-V on a cluster": -0.62}], "agreement": {"margin": 0.03, "all methods but RPBE and ωB97M-V on a cluster": {"on_each_member's_sign": {"agree": 2, "disagree": 0}, "on_each_pair's_order": {"agree": 1, "disagree": 0}}, "all methods": {"on_each_member's_sign": {"agree": 0, "disagree": 2}, "on_each_pair's_order": {"agree": 0, "disagree": 1}}, "HSE06-D3(BJ) against r²SCAN+rVV10": {"on_each_member's_sign": {"agree": 2, "disagree": 0}, "on_each_pair's_order": {"agree": 1, "disagree": 0}, "mean_difference": -0.105, "mean_absolute_difference_as_percent_of_the_mean_size": 16.4, "mean_absolute_difference_in_changes_between_members_as_percent_of_their_mean_size": 27.8}, "rev-vdW-DF2 against r²SCAN+rVV10": {"on_each_member's_sign": {"agree": 2, "disagree": 0}, "on_each_pair's_order": {"agree": 1, "disagree": 0}, "mean_difference": 0.03, "mean_absolute_difference_as_percent_of_the_mean_size": 4.7, "mean_absolute_difference_in_changes_between_members_as_percent_of_their_mean_size": 11.1}, "RPBE against r²SCAN+rVV10": {"on_each_member's_sign": {"agree": 0, "disagree": 2}, "on_each_pair's_order": {"agree": 0, "disagree": 1}, "mean_difference": 1.23, "mean_absolute_difference_as_percent_of_the_mean_size": 193.0, "mean_absolute_difference_in_changes_between_members_as_percent_of_their_mean_size": 205.6}, "ωB97M-V on a cluster against r²SCAN+rVV10": {"on_each_member's_sign": {"agree": 2, "disagree": 0}, "on_each_pair's_order": {"agree": 1, "disagree": 0}, "mean_difference": -0.1, "mean_absolute_difference_as_percent_of_the_mean_size": 15.6, "mean_absolute_difference_in_changes_between_members_as_percent_of_their_mean_size": 33.3}}}, {"quantity": "the reaction energy, in eV", "methods_and_checks": ["Plane-wave PAW DFT on slabs in VASP 6.6.1, with no zero-point terms. A learned potential proposed the structures, r²SCAN+rVV10 converged them, and any other method is a single point on those. This sort of step hasn't been checked against measurements. Where 17 of our saddles' energies from the gas were set against experiments, mostly for small molecules on silicon and metals, r²SCAN+rVV10 was off by 0.38 eV on average (70% of their mean size), and too low in 16. On the same structures the error was 0.30 eV (55%) in rev-vdW-DF2, 0.28 eV (51%) in RPBE. These checks, and any counts of repeated searches, are from calculations in our DFT code, another code. On our DFT code's structures for 81 cases, VASP's barriers and energies differed from that code's by a mean 0.016 eV in r²SCAN+rVV10 (1.4% of their mean size), by 0.009 eV or less in HSE06-D3(BJ) and RPBE (under 1%), and by 0.031 eV in rev-vdW-DF2 (3%). In the 38 quickest of 64 cases that were repeated whole, r²SCAN+rVV10's values differed by a median 0.013 eV (1%). But three of those searches ended with another path or site, and had values up to fourfold, or 1.5 eV, apart. RPBE has no dispersion term, so can put a state that dispersion binds, as it does a large adsorbed molecule, far too high. The methods' agreement is therefore also counted without it. A value “on a cluster” is a hybrid's on the slab, corrected to the named method on a cluster that is cut from it, and so isn't independent of that hybrid's."], "members": [{"member": "Ti(C₅Me₅)(OMe)₃", "note": "Its own record lists a doubt.", "r²SCAN+rVV10": 0.4, "HSE06-D3(BJ)": -0.03, "rev-vdW-DF2": 0.31, "RPBE": 1.54}, {"member": "Ti(OMe)₄ monomer", "r²SCAN+rVV10": 0.65, "HSE06-D3(BJ)": 0.33, "rev-vdW-DF2": 0.59, "RPBE": 1.2, "ωB97M-V on a cluster": 0.48}], "agreement": {"margin": 0.03, "all methods but RPBE and ωB97M-V on a cluster": {"on_each_member's_sign": {"agree": 1, "disagree": 0, "too_close_to_tell": 1}, "on_each_pair's_order": {"agree": 1, "disagree": 0}}, "all methods": {"on_each_member's_sign": {"agree": 1, "disagree": 0, "too_close_to_tell": 1}, "on_each_pair's_order": {"agree": 0, "disagree": 1}}, "HSE06-D3(BJ) against r²SCAN+rVV10": {"on_each_member's_sign": {"agree": 1, "disagree": 0, "too_close_to_tell": 1}, "on_each_pair's_order": {"agree": 1, "disagree": 0}, "mean_difference": -0.375, "mean_absolute_difference_as_percent_of_the_mean_size": 71.4, "mean_absolute_difference_in_changes_between_members_as_percent_of_their_mean_size": 44.0}, "rev-vdW-DF2 against r²SCAN+rVV10": {"on_each_member's_sign": {"agree": 2, "disagree": 0}, "on_each_pair's_order": {"agree": 1, "disagree": 0}, "mean_difference": -0.075, "mean_absolute_difference_as_percent_of_the_mean_size": 14.3, "mean_absolute_difference_in_changes_between_members_as_percent_of_their_mean_size": 12.0}, "RPBE against r²SCAN+rVV10": {"on_each_member's_sign": {"agree": 2, "disagree": 0}, "on_each_pair's_order": {"agree": 0, "disagree": 1}, "mean_difference": 0.845, "mean_absolute_difference_as_percent_of_the_mean_size": 161.0, "mean_absolute_difference_in_changes_between_members_as_percent_of_their_mean_size": 236.0}}}]}